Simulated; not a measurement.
{"formula": "Ba6RhN2Cl3", "space_group": "C2/m", "property": "spin–orbit splittings at the band edges", "method": {"name": "r²SCAN with spin–orbit coupling", "program": "dft", "known_error": "In our tests on 11 semiconductors with no atom heavier than tellurium, r²SCAN's split-off energies were typically 5% under the measured ones (in Carrier and Wei, arXiv:cond-mat/0403409), while its gaps are usually too narrow, and its spin splittings have had only one test against measurement (Sakano et al., arXiv:1205.3005)."}, "notes": ["The bands, and so the gap, were made self-consistent with spin–orbit coupling, with no atom moved.", "The crystal has an inversion, which with time reversal keeps every level twofold, so no band's spins are split.", "Coordinates of k are in the reciprocal axes of the conventional cell.", "The remaining notes are on the crystal's structure and ground state.", "In our tests on compounds of Rh, Ir, Pd, Pt or Au with oxygen or a halogen, the gap in r²SCAN+rVV10 was typically 30 to 50% narrower than HSE06's, which may itself be too wide."], "structure": {"cell": {"a": 7.264, "b": 12.597, "c": 7.945, "beta": 107.89}, "sites": [["Ba", "4i", 0.2882, 0, 0.8014], ["Ba", "8j", 0.244, 0.1775, 0.1985], ["Rh", "2a", 0, 0, 0], ["N", "4g", 0, 0.3327, 0], ["Cl", "2d", 0, 0.5, 0.5], ["Cl", "4h", 0, 0.1629, 0.5]], "relaxed_in": "r²SCAN+rVV10", "starting_structure": "a calculated one from the Alexandria database"}, "values": {"r²SCAN_gap_without_the_coupling_eV": 1.66, "r²SCAN_gap_with_the_coupling_eV": 1.65, "valence_top_at": "near k = (0.57, 0.01, 0.09)", "conduction_bottom_at": "zone-boundary point k = (0, 1, 0.5)", "valence_spin_splitting_meV": 0, "valence_spin_splitting_coefficient_α_eV_Å": 0, "conduction_spin_splitting_meV": 0, "conduction_spin_splitting_coefficient_α_eV_Å": 0}, "ground_state": {"method": "r²SCAN+rVV10", "program": "dft", "energy_above_hull_meV_per_atom": 0, "magnetic_order": "none"}, "notes_on_the_results": {"notes": ["Without the coupling, neither edge is a threefold level that lies clear of the other bands, so no split-off energy is given."]}, "run_times": {"this_property": ["r²SCAN single point, 2 runs (12 atoms): 10 s (30 k-points) and 23 s (108 k-points) on 4 vCPUs (Intel Xeon).", "r²SCAN single point with band energies, 2 runs (12 atoms, 30 k-points): 10 s (bands at 69 k-points) and 15 s (bands at 62 k-points) on 16 vCPUs (Intel Xeon).", "r²SCAN single point with band energies (12 atoms, 30 k-points, bands at 15 k-points): 17 s on 4 vCPUs (Intel Xeon).", "r²SCAN+SOC single point with band energies (12 atoms, 30 k-points, with a search for the band edges over many further k-points): 33 s on 16 vCPUs (Intel Xeon).", "Together these used 19 vCPU-minutes."]}}